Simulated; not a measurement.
{"formula": "Ba2LaGaSe5", "space_group": "P-1", "property": "orbital make-up of the electronic states", "method": {"name": "r²SCAN+rVV10, with Löwdin's projections of the states", "program": "our DFT code", "known_error": "In our tests on 61 crystals, our DFT code and VASP agreed within 0.05 eV on a centre and 1 point on a share nine times in ten, but another choice of orbitals often changes a share by 10 to 60% of itself, and typically moves a centre by 0.1 eV, or by 0.3 for an early metal's d and 0.7 for a metal's p."}, "notes": ["Our DFT code projects the states on free atoms' orbitals, made orthogonal by Löwdin's method, and our own script averages over energy, so counts and shares are approximate.", "A shell's centre is the mean energy of the middle 80% of its filled states, over all its element's atoms, and its marks are the means around their 10% and 90% points. Its count includes its share of the bonds, so a formally empty shell has one too.", "Energies are from the valence-band top, and states are counted down to −12 eV, or −17 for Ba 5p, La 5d, Ga 4s, Ga 4p and Se 4p. A shell may have gaps between its marks, so its centre is a mean and needn't be a level. Weight in a distant band can pull a mark far out, and the centre too.", "The shares of the highest filled and the lowest empty state are means over any states that are degenerate with them. Those within 0.3 eV can differ, since a flatter band nearby can outweigh that state.", "The rest of the states lies in shells that aren't named, such as most elements' outer s, or in no orbital, as between the atoms. Most metals' empty p shells aren't projected on, so their neighbours' counts and shares take in part of that weight.", "The empty d shell of Ba is projected on for the shares, and not for the counts.", "The d shells of Ba and La are wide enough to take in part of the neighbours' states, so their weight in the filled states can be too high.", "The f shell of La is empty in the free atom, so its count is mixed in from other states, and its weight in the filled states depends much on the projection.", "These states are calculated without spin–orbit coupling, which would split Ba 5p and Se 4p.", "The remaining notes are on the crystal's structure and ground state.", "The gap in r²SCAN+rVV10 is typically 20 to 30% too narrow, by our tests."], "caution": "The crystal's structure or ground state is in some doubt; see the notes after the results.", "structure": {"cell": {"a": 7.316, "b": 8.922, "c": 9.604, "alpha": 103.99, "beta": 102.88, "gamma": 107.94}, "sites": [["Ba", "2i", 0.1353, 0.4789, 0.2997], ["Ba", "2i", 0.1652, 0.9931, 0.298], ["La", "2i", 0.4962, 0.2338, 0.9959], ["Ga", "2i", 0.3006, 0.3687, 0.6837], ["Se", "2i", 0.0154, 0.7641, 0.51], ["Se", "2i", 0.1899, 0.9046, 0.9431], ["Se", "2i", 0.1958, 0.4018, 0.9154], ["Se", "2i", 0.479, 0.6437, 0.6794], ["Se", "2i", 0.488, 0.1878, 0.6737]], "relaxed_in": "r²SCAN+rVV10", "starting_structure": "a guess, made by putting other elements into another crystal's structure, and relaxing or resizing it with learned potentials"}, "values": {"filled_shells": {"Ba 5p": {"electrons_per_atom": 6.0, "centre_eV": -12.31, "lower_mark_eV": -12.9, "upper_mark_eV": -11.3}, "La 5d": {"electrons_per_atom": 1.8, "centre_eV": null, "lower_mark_eV": null, "upper_mark_eV": -0.8}, "La 4f": {"electrons_per_atom": 0.2, "centre_eV": -0.88, "lower_mark_eV": -3.5, "upper_mark_eV": -0.2}, "Ga 4s": {"electrons_per_atom": 1.0, "centre_eV": -6.97, "lower_mark_eV": -12.9, "upper_mark_eV": -5.2}, "Ga 4p": {"electrons_per_atom": 1.9, "centre_eV": null, "lower_mark_eV": null, "upper_mark_eV": -2.0}, "Se 4p": {"electrons_per_atom": 4.9, "centre_eV": -1.5, "lower_mark_eV": -3.4, "upper_mark_eV": -0.5}}, "shares_within_0.3_eV_of_the_valence_band_top_percent": {"Se 4p": 88, "Ba 5d": 3, "La 5d": 3, "La 4f": 3, "the rest": 3}, "shares_within_0.3_eV_of_the_conduction_band_bottom_percent": {"La 5d": 49, "Ba 5d": 34, "Se 4p": 7, "La 4f": 2, "Ga 4p": 1, "the rest": 7}, "shares_of_the_highest_filled_state_percent": {"Se 4p": 90, "La 4f": 4, "La 5d": 2, "Ba 5d": 1, "the rest": 2}, "shares_of_the_lowest_empty_state_percent": {"La 5d": 47, "Ba 5d": 40, "Se 4p": 4, "Ga 4p": 1, "the rest": 7}}, "ground_state": {"method": "r²SCAN+rVV10", "program": "our DFT code", "energy_above_hull_meV_per_atom": 8, "magnetic_order": "none"}, "notes_on_the_results": {"notes": ["Part of La 5d lies far down, among the s bands, which pull its lower mark down to −11.0 eV, and can pull its centre too, which comes out at −2.65 eV, so neither is given as a value.", "Part of Ga 4p lies far down, among the s bands, which pull its lower mark down to −12.5 eV, and can pull its centre too, which comes out at −5.48 eV, so neither is given as a value.", "The highest energy at which Ba 5p holds most of the states is −12.00 eV, with no empty range between that and the next filled states.", "The remaining notes are on the crystal's structure and ground state.", "The crystal lies 8 meV per atom above another structure of this formula, one from OQMD in space group Pnma."]}, "run_times": {"this_property": ["Our DFT code, r²SCAN+rVV10 single point with density of states, 2 runs (18 atoms, 48 k-points, 441-point k-mesh for the density of states): 2.2 to 2.4 min each on 16 vCPUs (AMD EPYC).", "Of these, the runs added for the analysis of the shells (methods run: r²SCAN+rVV10) used 36 vCPU-minutes.", "Of these, the runs added for the analysis of the band edges (methods run: r²SCAN+rVV10) used 38 vCPU-minutes.", "A calculation may also rest on runs that weren't added for it."]}}